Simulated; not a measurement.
{"formula": "Sr2PdPt3As4", "space_group": "P-4m2", "property": "orbital make-up of the electronic states", "method": {"name": "r²SCAN, with Löwdin's projections of the states", "program": "our DFT code", "known_error": "In our tests on 61 crystals, our DFT code and VASP agreed within 0.05 eV on a centre and 1 point on a share nine times in ten, but another choice of orbitals often changes a share by 10 to 60% of itself, and typically moves a centre by 0.1 eV, or by 0.3 for an early metal's d and 0.7 for a metal's p."}, "notes": ["Our DFT code projects the states on free atoms' orbitals, made orthogonal by Löwdin's method, and our own script averages over energy, so counts and shares are approximate.", "A shell's centre is the mean energy of the middle 80% of its filled states, over all its element's atoms, and its marks are the means around their 10% and 90% points. Its count includes its share of the bonds, so a formally empty shell has one too.", "Energies are from the Fermi level, and states are counted down to −12 eV, or −17 for As 4s and As 4p. A shell may have gaps between its marks, so its centre is a mean and needn't be a level. Weight in a distant band can pull a mark far out, and the centre too.", "Densities of states are of both spins, and are converged to about 5%, except beside narrow peaks and in dips. Those at the Fermi level are averaged over about 0.1 eV, so beside a steep edge they take in its tail.", "The rest of the states lies in shells that aren't named, such as most elements' outer s, or in no orbital, as between the atoms. Most metals' empty p shells aren't projected on, so their neighbours' counts and shares take in part of that weight.", "The empty d shell of Sr is projected on for the shares, and not for the counts.", "The d shell of Sr is wide enough to take in part of the neighbours' states, so its weight at the Fermi level can be too high.", "These states are calculated without spin–orbit coupling, which would split Pt 5d."], "values": {"filled_shells": {"Pd 4d": {"electrons_per_atom": 9.3, "centre_eV": -3.08, "lower_mark_eV": -4.9, "upper_mark_eV": -1.3}, "Pt 5d": {"electrons_per_atom": 9.0, "centre_eV": -3.69, "lower_mark_eV": -5.7, "upper_mark_eV": -1.5}, "As 4s": {"electrons_per_atom": 1.7, "centre_eV": -11.49, "lower_mark_eV": -12.9, "upper_mark_eV": -4.3}, "As 4p": {"electrons_per_atom": 3.7, "centre_eV": -4.02, "lower_mark_eV": -6.5, "upper_mark_eV": -0.7}}, "states_at_the_fermi_level_per_eV_per_atom": 0.59, "mean_states_per_eV_per_atom_in_ranges_from_the_fermi_level": {"−1.5 to 0 eV": 0.54, "−0.3 to 0 eV": 0.6, "0 to 0.3 eV": 0.43, "0 to 1.5 eV": 0.33}, "shares_at_the_fermi_level_percent": {"As 4p": 39, "Pt 5d": 25, "Sr 4d": 13, "Pd 4d": 10, "As 4s": 5, "the rest": 8}, "states_at_the_fermi_level_per_eV_per_atom_of_its_element": {"Sr 4d": 0.38, "Pd 4d": 0.59, "Pt 5d": 0.49, "As 4s": 0.076, "As 4p": 0.57}}, "structure": {"cell": {"a": 4.488, "c": 9.931}, "sites": [["Sr", "2g", 0, 0.5, 0.2507], ["Pd", "1a", 0, 0, 0], ["Pt", "1b", 0.5, 0.5, 0], ["Pt", "2g", 0, 0.5, 0.6176], ["As", "1c", 0.5, 0.5, 0.5], ["As", "1d", 0, 0, 0.5], ["As", "2g", 0, 0.5, 0.8699]], "relaxed_in": "r²SCAN", "starting_structure": "a calculated one from the Alexandria database"}, "ground_state": {"method": "r²SCAN", "program": "our DFT code", "energy_above_hull_meV_per_atom": 54, "magnetic_order": "none"}, "notes_on_the_results": {"notes": ["Within 1.5 eV of the Fermi level the density of states, per eV and atom and averaged over about 0.1 eV, is highest (0.66) at −1.05 eV. Within 1.5 eV of the Fermi level it is lowest (0.24) at +0.65 eV."]}, "run_times": {"this_property": ["Our DFT code, r²SCAN single point with density of states, 2 runs (10 atoms, 256 k-points, 1,575-point k-mesh for the density of states): 39 to 40 s each on 16 vCPUs.", "Of these, the runs added for the analysis of the shells (methods run: r²SCAN) used 11 vCPU-minutes.", "Of these, the runs added for the analysis of the Fermi level (methods run: r²SCAN) used 10 vCPU-minutes.", "A calculation may also rest on runs that weren't added for it."]}}